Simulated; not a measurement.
{"formula": "Y4SnBiN", "space_group": "Cmcm", "property": "Mössbauer parameters", "of": {"nucleus": "119Sn"}, "method": {"name": "r²SCAN+rVV10", "program": "dft", "known_error": "In our tests its isomer shifts missed 27 measured ones by 0.12 mm/s on average, and its splittings were typically a quarter off, and too large for tin(II)."}, "notes": ["The parameters are for atoms at rest. Velocities are for the γ ray of 23.87 keV. The splitting has the sign of eQVzz, for the excited level's tabulated quadrupole moment Q of −132 mb (Stone, IAEA, INDC(NDS)-0833, 2021).", "The hyperfine field rests on the calculated magnetic order, leaves out its orbital and dipolar parts, and isn't given as a value. At Sb in Pd₂MnSb it was 15% too large (Phys. Rev. C 13, OSTI 7362589).", "The isomer shift is against CaSnO₃ or SnO₂, from the density at the nucleus by a straight line that is fitted to the measured shifts of 27 sites. How well it ranks similar crystals hasn't been tested.", "Spin–orbit coupling is left out, which can move the gradients at and beside Sn and Bi. In our tests it moved some heavy elements' by next to nothing, and Bi's in Bi₂Se₃ by over half.", "The gradients are those of the magnetic state, whose order, uneven filling of the orbitals or slight distortion can give a site a gradient or an asymmetry that the structure's symmetry forbids."], "caution": "The crystal's structure or ground state is in some doubt; see the notes after the results.", "values": {"sites": {"Sn": {"isomer_shift_mm_per_s": 1.7, "quadrupole_splitting_mm_per_s": 0.32, "Vzz_1e21_V_per_m2": -3.9, "asymmetry": 0.06, "Vzz_axis": "along b (towards a neighbouring Y)", "contact_hyperfine_field_T": null}}}, "structure": {"cell": {"a": 6.58, "b": 16.181, "c": 6.585}, "sites": [["Y", "4c", 0, 0.0852, 0.25], ["Y", "4c", 0, 0.4106, 0.25], ["Y", "8d", 0.25, 0.25, 0], ["Sn", "4c", 0, 0.8915, 0.25], ["Bi", "4c", 0, 0.6061, 0.25], ["N", "4c", 0, 0.2511, 0.25]], "relaxed_in": "r²SCAN+rVV10", "starting_structure": "a calculated one from the Alexandria database"}, "ground_state": {"method": "r²SCAN+rVV10", "program": "dft", "energy_above_hull_meV_per_atom": 80, "magnetic_order": "ferromagnetic"}, "notes_on_the_results": {"notes": ["At Sn the calculation gives a contact hyperfine field of −12.9 T, counted as positive along the crystal's net spin moment.", "By Löwdin's projections, Sn's valence shell holds 1.36 s and 3.40 p electrons, of which the p orbital along the axis of Vzz holds 1.16 electrons, and the two across it 1.12 each on average. These counts move charge from anions to cations, so they compare only between sites with like neighbours, and to about 0.03 electron. In our tests an imbalance of under 0.2 electron followed the gradient poorly. In a few test crystals an s electron was worth about +3.6 mm/s of shift, and a p electron −0.4.", "The remaining notes are on the crystal's structure and ground state.", "DFT often gives a metal weak moments that the real one lacks, so this one's may not be real."]}, "run_times": {"this_property": ["r²SCAN+rVV10 single point with electric field gradients, 2 runs (14 atoms, spin-polarised): 51 s (270 k-points) and 87 s (560 k-points) on 16 vCPUs (AMD EPYC).", "r²SCAN+rVV10 single point (14 atoms, 270 k-points, spin-polarised): 51 s on 16 vCPUs (AMD EPYC).", "Together these used 50 vCPU-minutes."]}}